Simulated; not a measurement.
{"material": "amorphous Hf₄₁La₃₇Sc₂₂ oxide", "nominal_atomic_percent": {"Hf": 15.16, "La": 13.68, "O": 63.03, "Sc": 8.13}, "how_its_cells_were_made": "The learned potential PET-MAD-S 1.6 cooled 6 melts of about 100 atoms (starting temperature 4300 to 4500 K) at 95 to 99 K/ps, with its pressure corrected to DFT's, to 45% of their starting temperature, and then to 300 K in a few ps. VASP, in r²SCAN+rVV10 without spin, then relaxed each glass's atoms and volume at 0 K. Springs kept the hot anions from pairing. So fast a quench leaves more disorder than a real glass has, and the composition may really crystallise or unmix.", "cell": "Number 5 of 6. One cell's values scatter about the glass's.", "atoms_in_the_cell": {"Hf": 15, "La": 14, "O": 63, "Sc": 8}, "structure": {"method": "A learned potential's quench, last relaxed in r²SCAN+rVV10 by our DFT code.", "cubic_cell_side_angstrom": 11.205, "positions_angstrom": {"Hf": [[7.04, 5.1, 0.54], [5.49, 0.65, 4.28], [8.75, 9.95, 3.74], [1.87, 0.47, 7.8], [0.79, 9.42, 6.04], [3.08, 6.25, 5.02], [0.79, 6.24, 10.13], [6.36, 7.51, 8.85], [5.49, 4.3, 4.02], [0.39, 3.23, 9.06], [2.5, 3.33, 6.6], [0.34, 4.71, 4.14], [7.17, 1.8, 6.54], [2.35, 2.43, 3.05], [10.59, 3.95, 1.29]], "La": [[10.62, 1.3, 5.4], [5.22, 10.87, 8.44], [8.6, 9.38, 7.21], [8.62, 6.38, 3.63], [8.19, 2.07, 2.88], [5.45, 7.95, 2.87], [4.79, 4.11, 9.26], [8.3, 1.42, 10.1], [0.62, 7.76, 2.12], [3.37, 8.73, 11.14], [8.57, 4.65, 7.64], [2.64, 10.33, 3.11], [8.31, 8.69, 0.48], [0.18, 9.58, 9.73]], "O": [[1.38, 0.15, 5.63], [2.07, 6.45, 0.46], [3.99, 3.47, 2.6], [10.01, 10.1, 5.4], [6.73, 4.08, 2.39], [7.9, 8.66, 9.43], [1.02, 9.91, 0.8], [10.2, 5.68, 5.39], [2.71, 10.77, 9.53], [4.87, 6.5, 7.66], [3.2, 8.25, 2.21], [1.39, 4.0, 2.17], [1.54, 1.18, 1.76], [10.05, 0.28, 3.07], [5.69, 8.8, 0.67], [1.03, 8.98, 4.11], [3.76, 10.9, 0.94], [9.82, 2.09, 0.92], [1.01, 1.47, 9.78], [3.42, 1.77, 7.5], [10.74, 7.51, 10.88], [6.73, 3.16, 10.97], [10.15, 3.35, 3.37], [10.61, 5.71, 2.53], [0.0, 10.81, 7.78], [7.66, 10.34, 2.05], [9.65, 3.0, 8.97], [3.88, 2.4, 10.79], [5.97, 1.36, 2.26], [10.98, 5.35, 8.47], [9.71, 10.7, 10.96], [6.27, 2.61, 4.74], [4.33, 5.9, 3.3], [6.62, 3.18, 7.88], [7.71, 0.42, 4.61], [2.39, 4.18, 8.43], [8.98, 4.78, 0.56], [6.71, 5.78, 9.85], [3.95, 4.38, 5.49], [6.31, 0.22, 10.5], [0.51, 4.28, 10.83], [10.74, 8.23, 7.29], [0.78, 2.35, 7.21], [7.8, 0.42, 7.89], [7.3, 6.78, 1.68], [1.9, 7.49, 6.26], [5.55, 0.52, 6.26], [4.37, 7.75, 5.26], [6.65, 5.7, 4.82], [1.49, 5.06, 5.91], [4.66, 8.63, 9.21], [9.57, 8.42, 2.66], [7.59, 8.43, 4.68], [2.62, 9.82, 7.18], [8.84, 2.8, 6.09], [5.05, 10.17, 3.35], [1.78, 6.1, 3.53], [4.78, 4.93, 0.48], [6.24, 9.0, 7.25], [1.9, 7.58, 9.13], [7.67, 6.82, 7.36], [3.58, 1.18, 4.04], [1.34, 2.89, 4.68]], "Sc": [[2.59, 0.93, 11.05], [6.2, 7.37, 5.99], [5.21, 2.81, 1.02], [3.12, 5.29, 1.76], [3.36, 7.99, 7.68], [0.25, 6.42, 6.85], [5.79, 10.79, 1.13], [10.85, 0.31, 1.26]]}}, "density": {"method": "The volume that VASP's r²SCAN+rVV10 gave after the learned potential's quench.", "known_error": "It was 4% from the measured density (root mean square) in 45 oxide glasses and dense films.", "g_per_cm3": 7.07}, "thermal_conductivity": {"method": "Calculated by the harmonic theory of Allen and Feldman, in r²SCAN+rVV10 without spin, by our plane-wave PAW DFT code. That relaxed the cell's atoms again at its volume, to 0.003 eV/Å, and found its force constants by perturbation theory, at 500 eV and Γ. They were interpolated to 4×4×4 wavevectors, with the long-ranged forces of the Born charges. A mode's diffusivity sums its couplings to the others by the heat flux, and we gave that sum's delta function a Gaussian's standard deviation of 1 meV, which is four spacings of the lower half of the modes. The modes have Bose–Einstein statistics, and the structure is frozen at every temperature. Anharmonicity, the long free paths of sound waves, any electrons' heat and a film's interfaces are left out.", "known_error": "It usually reads low, and it failed its check on films. For about 55 bulk oxide glasses at room temperature, it gave a median 0.8 of the measured value, and 0.65 to 1.1 for eight in ten. About a quarter of those were measured as diffusivities, which we multiplied by our own heat capacities. For 19 oxide and nitride films the median was 0.8 too, but that range was 0.5 to 1.6, and it predicted the changes between one laboratory's films no better than assuming none. In–Zn and In–Ga–Zn oxides read 0.45 to 0.75, and no oxide of Hf or Zr could be checked. Other temperatures are nearly unchecked, and the cold values can be much lower still, as Si₃N₄'s was at 100 K.", "at_300_k_w_per_m_k": 0.771, "along_x_y_and_z_at_300_k_w_per_m_k": [0.769, 0.781, 0.763], "by_temperature_w_per_m_k": {"100 K": 0.396, "150 K": 0.542, "200 K": 0.647, "250 K": 0.72, "300 K": 0.771, "400 K": 0.832, "500 K": 0.865, "600 K": 0.884}}, "dielectric_response": {"method": "Perturbation theory in r²SCAN+rVV10 by our DFT code, on a shifted 2×2×2 mesh, with the ions' part from the harmonic modes at Γ. One soft mode can dominate that part in a cell.", "known_error": "These weren't themselves checked against measurements. In 356 oxide cells both constants were a median 2% above those of a method in VASP, whose static constant erred by about 25% against measured oxides. That one was 1.6 to 1.8 times too high for five of nine films with much La or Zr, and only 0.4 to 0.6 of the four highest measured constants, those of Nb₂O₅, SrTa₂O₆, LaLuO₃ and a bismuth borate.", "electronic_dielectric_constant": 4.26, "static_dielectric_constant": 24.1, "mean_born_charges_e": {"Hf": 4.83, "La": 4.19, "O": -2.55, "Sc": 3.68}}, "run_times": ["r²SCAN+rVV10 relaxation, perturbation theory with a field and Allen–Feldman sums in our DFT code (100 atoms): 775 s on 16 vCPUs (AMD EPYC)."]}